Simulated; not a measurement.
{"formula": "BP", "space_group": "F-43m", "property": "a dopant's or impurity's charge states, levels and formation energy", "of": {"defect": "interstitial Mg"}, "series": ["Guests between the atoms in BP (F-43m)", "Mg between the atoms in different crystals"], "results": {"r²SCAN": {"method": {"name": "r²SCAN supercell at one k-point, searched from several starting structures in PBEsol, corrected for its size, and set against HSE06's band edges, with the energies of the states that are stable or nearly so from a larger supercell of 128 atoms at four k-points", "program": "VASP 6.6.1 for the supercells and the alignment of the band edges, and our DFT code for the host's permittivities, gap in HSE06 and competing phases, with our own scripts for the search, the relaxations and the size correction", "known_error": "As it's run here, against 10 measured levels of interstitials (all in Si or Ge), this method was 0.08 eV off on average, or 7% of the gap (18% at worst), where guessing mid-gap is 27% off. Any that it didn't find in the gap (2) count as at its edge. That passed our mark. The tests of the method as it's run here weren't blind: the calculation, and our rules for which values count, were refined after results on those cases had been seen, though nothing was fitted to them. Formation energies were checked only for 8 interstitial 3d metals in Si, and were 0.43 eV (16%) from measured ones on average, and mostly too low.", "formation_energies": "They are VASP's, all raised by 0.04 eV, which is our DFT code's difference from it on single points at a charge of +2, each with its own elements. That is because VASP's PAW files here are lighter."}, "values": {"host_band_gap_in_HSE06_eV": 1.96, "stable_charges": [2, 1, 0], "further_charges_may_be_stable": true, "transition_levels": [{"charges": "+2/+1", "above_valence_band_eV": 1.65, "below_conduction_band_eV": 0.31}, {"charges": "+1/0", "above_valence_band_eV": null, "below_conduction_band_eV": null}], "formation_energy_with_fermi_level_at_valence_band_top_eV": {"+2": 4.12, "+1": 5.76, "0": null}, "formation_energy_with_fermi_level_in_mid_gap_eV": 6.08, "growth_for_these_energies": {"favours_the_defect": "most", "chemical_potentials_from_elements_at_0_K_eV": {"Mg": -0.91}, "in_equilibrium_with": ["solid B₆P from the Materials Project", "solid Mg₃P₂ from the Materials Project"]}, "unpaired_electrons": {"+2": 0, "+1": 1}}, "bader_charges": {"method": "Bader's partition of r²SCAN's density in our DFT code, on VASP's structures and spins, in units of e. They are usually much smaller than formal charges.", "by_the_cell's_charge": {"+2": {"guest": 1.65, "nearest_neighbours": [{"element": "B", "count": 4, "mean_charge": 0.24, "in_the_perfect_crystal": 0.68}, {"element": "P", "count": 6, "mean_charge": -0.79, "in_the_perfect_crystal": -0.68}]}, "+1": {"guest": 1.64, "nearest_neighbours": [{"element": "B", "count": 4, "mean_charge": 0.22, "in_the_perfect_crystal": 0.68}, {"element": "P", "count": 6, "mean_charge": -0.81, "in_the_perfect_crystal": -0.68}]}}}, "second_code": {"method": "Our DFT code repeated the stable states in r²SCAN as single points on VASP's structures and spins, with its own PAW files and its own energies of the elements. It then searched each for a lower electronic state, with the spin free and the atoms held. The structures, the band edges, any change in a larger supercell and any hydrogen-like estimate are taken from the first calculation, so those aren't checked.", "levels_above_valence_band": {"(+2/+1)": {"VASP_eV": 1.65, "dft_eV": 1.67, "difference_as_percent_of_the_gap": 1.2}}, "formation_energy_from_the_elements_in_mid_gap": {"VASP_eV": 5.13, "dft_eV": 5.17, "difference_as_percent": 0.8}, "search_by_charge": {"+2": "It found no state more than 0.05 eV lower.", "+1": "It found no state more than 0.05 eV lower."}}}, "HSE06": {"method": {"name": "HSE06 supercell at one k-point, with the atoms relaxed from where r²SCAN left them after a search in PBEsol, and corrected for its size, with r²SCAN's changes of energy in a larger supercell of 128 atoms at four k-points", "program": "Our DFT code, after the semilocal runs in VASP 6.6.1, with our own scripts for the search, the relaxations and the size correction", "known_error": "As it's run here, against 9 measured levels of interstitials (all in Si or Ge), this method was 0.13 eV off on average, or 12% of the gap (28% at worst), where guessing mid-gap is 26% off. Any that it didn't find in the gap (2) count as at its edge. That missed our pass mark, since it lacked over a fifth of the levels. It gave no value for 1 more. The tests of the method as it's run here weren't blind: the calculation, and our rules for which values count, were refined after results on those cases had been seen, though nothing was fitted to them."}, "values": {"stable_charges": null, "transition_levels": null}}, "DD-RSH-CAM": {"method": {"name": "DD-RSH-CAM supercell at one k-point, with the atoms relaxed from where r²SCAN left them after a search in PBEsol, and corrected for its size, with r²SCAN's changes of energy in a larger supercell of 128 atoms at four k-points", "program": "Our DFT code, after the semilocal runs in VASP 6.6.1, with our own scripts for the search, the relaxations and the size correction", "known_error": "As it's run here, against 9 measured levels of interstitials (all in Si or Ge), this method was 0.23 eV off on average, or 20% of the gap (54% at worst), and mostly too high, where guessing mid-gap is 26% off. Any that it didn't find in the gap (2) count as at its edge. That missed our pass mark, since it lacked over a fifth of the levels. It gave no value for 1 more. The tests of the method as it's run here weren't blind: the calculation, and our rules for which values count, were refined after results on those cases had been seen, though nothing was fitted to them."}, "values": {"stable_charges": null, "transition_levels": null}}}, "agreement": "This defect has settled charges or levels only in r²SCAN, so no other functional confirms them.", "formation_energy_from_the_elements_in_mid_gap": {"about": "The guest comes from its element at 0 K, and any atom that it replaces returns to its own, so no compound limits their chemical potentials. The Fermi level is in the middle of HSE06's gap, and each method has its own lowest charge there. The elements have r²SCAN's structures and magnetic orders in each method, but for weak moments and moves worth under 0.05 eV, and any change that r²SCAN found in a larger supercell is added in each. Unless it's noted otherwise, the r²SCAN and rev-vdW-DF2 values are VASP's, shifted by our DFT code's difference from it on single points in r²SCAN. The HSE06 value comes from the same code and supercells as its levels, with no dispersion forces. The rev-vdW-DF2 value comes from single points in VASP on r²SCAN's structures and spins, at each charge within 0.5 eV of the lowest in r²SCAN. HSE06's and rev-vdW-DF2's formation energies haven't been checked against measurements.", "r²SCAN": {"program": "VASP, shifted towards our DFT code", "charge": 2, "energy_eV": 5.17}, "HSE06": {"no_value": "It isn't settled in this method."}, "rev-vdW-DF2": {"program": "VASP, shifted towards our DFT code", "charge": 2, "energy_eV": 5.32}, "agreement": {"on_the_sign": "they agree", "spread_eV": 0.15, "spread_as_percent_of_the_mean_size": 3}}, "explaining_quantities": {"about": "These are for the first supercell, and the charges that came out stable, except those whose energy is only an estimate. Each functional relaxes from the last one's structure, and stops once it's predicted to gain under 8 meV more (16 in r²SCAN, after its first step), so distances may be a few hundredths of an Å off its own minimum, or still the last one's. One k-point can split bonds that should be equal, by as much as 6% for a soft centre in a narrow gap, and so a splitting of that size doesn't show a real distortion. A guest's move off its site may be false too. Orbitals are Kohn–Sham ones at the supercell's one k-point, which misses the band edges, and count from that functional's own valence-band top with no correction for the cell's charge, so they aren't transition levels. The nearest atoms needn't all be bonded.", "host_band_edges_on_r²SCAN's_structure_with_the_mean_potentials_aligned": {"r²SCAN": {"valence_band_top_eV": 0.0, "conduction_band_bottom_eV": 1.44}, "HSE06": {"valence_band_top_eV": -0.38, "conduction_band_bottom_eV": 1.58}}, "host_static_permittivity_in_r²SCAN_principal_values": [8.8, 8.8, 8.8], "r²SCAN": {"moments_and_shares": "within VASP's atomic spheres", "by_charge": {"+2": {"no_atom_moved_in_this_functional": true, "nearest_atoms_Å": {"B": [2.07, 2.07, 2.08, 2.08], "P": [2.38, 2.38, 2.38, 2.39, 2.39, 2.39]}, "largest_move_of_a_host_atom_Å": 0.13, "the_cell's_moment_μB": 0, "highest_filled_orbital": {"eV": -0.48, "percent_on_the_guest": 0}, "lowest_empty_orbital": {"eV": 1.74, "percent_on_the_guest": 4}}, "+1": {"no_atom_moved_in_this_functional": true, "nearest_atoms_Å": {"B": [2.08, 2.08, 2.08, 2.08], "P": [2.38, 2.38, 2.38, 2.38, 2.39, 2.39]}, "largest_move_of_a_host_atom_Å": 0.12, "the_cell's_moment_μB": 1, "moment_on_the_guest_μB": 0.01, "highest_filled_orbital": {"eV": 1.64, "percent_on_the_guest": 4}, "lowest_empty_orbital": {"eV": 1.82, "percent_on_the_guest": 4}}}}, "HSE06": {"moments_and_shares": "Hirshfeld's and Voronoi's, in our DFT code", "by_charge": {"+2": {"is_settled": false, "no_atom_moved_in_this_functional": true, "nearest_atoms_Å": {"B": [2.07, 2.07, 2.08, 2.08], "P": [2.38, 2.38, 2.38, 2.39, 2.39, 2.39]}, "largest_move_of_a_host_atom_Å": 0.13, "the_cell's_moment_μB": 0, "highest_filled_orbital": {"eV": -0.56, "percent_on_the_guest": 0}, "lowest_empty_orbital": {"eV": 2.29, "percent_on_the_guest": 2}}, "+1": {"is_settled": false, "nearest_atoms_Å": {"B": [2.08, 2.08, 2.08, 2.08], "P": [2.37, 2.38, 2.38, 2.38, 2.38, 2.38]}, "largest_move_of_a_host_atom_Å": 0.12, "the_cell's_moment_μB": 1, "moment_on_the_guest_μB": 0.03, "highest_filled_orbital": {"eV": 1.88, "percent_on_the_guest": 3}, "lowest_empty_orbital": {"eV": 2.34, "percent_on_the_guest": 2}}, "0": {"is_settled": false, "nearest_atoms_Å": {"B": [2.07, 2.07, 2.08, 2.08], "P": [2.35, 2.38, 2.38, 2.38, 2.38, 2.38]}, "largest_move_of_a_host_atom_Å": 0.12, "the_cell's_moment_μB": 0, "highest_filled_orbital": {"eV": 1.94, "percent_on_the_guest": 3}, "lowest_empty_orbital": {"eV": 2.45, "percent_on_the_guest": 2}}}}, "DD-RSH-CAM": {"moments_and_shares": "Hirshfeld's and Voronoi's, in our DFT code", "by_charge": {"+2": {"is_settled": false, "no_atom_moved_in_this_functional": true, "nearest_atoms_Å": {"B": [2.07, 2.07, 2.08, 2.08], "P": [2.38, 2.38, 2.38, 2.39, 2.39, 2.39]}, "largest_move_of_a_host_atom_Å": 0.13, "the_cell's_moment_μB": 0, "highest_filled_orbital": {"eV": -0.54, "percent_on_the_guest": 0}, "lowest_empty_orbital": {"eV": 2.27, "percent_on_the_guest": 2}}, "+1": {"is_settled": false, "no_atom_moved_in_this_functional": true, "nearest_atoms_Å": {"B": [2.08, 2.08, 2.08, 2.08], "P": [2.38, 2.38, 2.38, 2.38, 2.39, 2.39]}, "largest_move_of_a_host_atom_Å": 0.12, "the_cell's_moment_μB": 1, "moment_on_the_guest_μB": 0.03, "highest_filled_orbital": {"eV": 1.73, "percent_on_the_guest": 3}, "lowest_empty_orbital": {"eV": 2.32, "percent_on_the_guest": 2}}, "0": {"is_settled": false, "no_atom_moved_in_this_functional": true, "nearest_atoms_Å": {"B": [2.08, 2.08, 2.08, 2.08], "P": [2.36, 2.38, 2.38, 2.38, 2.39, 2.39]}, "largest_move_of_a_host_atom_Å": 0.12, "the_cell's_moment_μB": 0, "highest_filled_orbital": {"eV": 1.78, "percent_on_the_guest": 2}, "lowest_empty_orbital": {"eV": 2.45, "percent_on_the_guest": 2}}}}}, "structure": {"host": {"relaxed_in": "r²SCAN", "relaxed_by": "our DFT code", "cell": {"a": 4.536}, "sites": [["B", "4a", 0, 0, 0], ["P", "4c", 0.25, 0.25, 0.25]], "starting_structure": "a measured one from the Crystallography Open Database"}, "defect_in_r²SCAN": {"supercell_vectors_Å": [[-6.804, 0.0, 6.804], [0.0, 6.804, 6.804], [-6.804, 6.804, 0.0]], "the_16_nearest_atoms_from_the_guest_by_charge_Å": {"+2": [["B", -1.19, -1.2, 1.2], ["B", 1.19, 1.19, 1.2], ["B", -1.21, 1.21, -1.19], ["B", 1.21, -1.21, -1.19], ["P", -2.38, 0.01, 0.0], ["P", 0.0, 0.0, -2.38], ["P", 2.38, -0.01, 0.0], ["P", -0.01, 2.39, 0.0], ["P", 0.01, -2.39, 0.0], ["P", 0.0, 0.0, 2.39], ["B", 1.15, 1.15, -3.41], ["B", -1.15, -1.15, -3.41], ["B", -3.42, -1.15, -1.14], ["B", 1.15, 3.42, -1.14], ["B", 3.43, 1.15, -1.14], ["B", -1.15, -3.43, -1.14]], "+1": [["B", -1.19, -1.2, 1.21], ["B", 1.2, 1.2, 1.21], ["B", -1.21, 1.21, -1.18], ["B", 1.21, -1.21, -1.18], ["P", 0.0, 0.0, 2.38], ["P", 0.0, 0.0, -2.38], ["P", -2.38, 0.01, 0.0], ["P", 2.38, -0.01, 0.0], ["P", -0.01, 2.39, 0.0], ["P", 0.01, -2.39, 0.0], ["B", 1.15, 1.15, -3.41], ["B", -1.15, -1.15, -3.41], ["B", -3.42, -1.15, -1.14], ["B", 1.15, 3.43, -1.14], ["B", 3.43, 1.15, -1.14], ["B", -1.15, -3.43, -1.14]]}}}, "notes": {"on all the methods": ["Charges from +2 to 0 were calculated, in a supercell of 54 atoms whose images lie 9.6 Å apart. There, at one mean-value k-point, away from Γ, VASP relaxed 44 defect structures with PBEsol, and then, with r²SCAN, the best at each charge that the defect held. A relaxation stops, often at its first step in the second functional, once it is predicted to gain under 4 meV more in the first or 8 meV in the second (16 after its first step), and that gain is counted. One that runs out of steps may have up to 50 meV left. The size correction (after Kumagai and Oba) uses a static permittivity of 8.8. Of the structures in PBEsol, 36 began from random places, at charges of +2, +1 and 0, and 13 of these came to no usable end. Where PBEsol left other forms near the best there, the lowest few were relaxed in r²SCAN too. That stage found no clearly lower state that is counted.", "Only its likeliest places and some random ones were calculated, so a lower one may have been missed.", "A guest that takes a host atom's site, and leaves that atom between the others, can count as this defect too, but the search often misses such forms. The values aren't compared with those of the two as separate defects, which may cost less.", "Every value leaves out spin–orbit coupling, which in r²SCAN hardly changes the host's gap.", "The host was relaxed with its symmetry kept. On a coarser k-mesh that both codes took, VASP's gap with the supercell's PAW files differs from our DFT code's in HSE06 by −0.009 eV (−0.5%), and in DD-RSH-CAM by +0.012 eV (+0.6%).", "DD-RSH-CAM's share of exact exchange comes from the electronic permittivity in r²SCAN, and wasn't made self-consistent. Fitted to the screening in the random-phase approximation on r²SCAN's bands, its inverse range is 1.42 Å⁻¹.", "The search can still miss a lower structure. In 91 settled defects of a random sample, twelve further random starting structures at each charge that they held lowered the least energy at some Fermi level by over 0.1 eV in 11, in r²SCAN's first supercell. The median of those falls was 0.4 eV (17% of the gap), and the largest 1.9 eV. Counting unstable charges too, 27 of 424 states fell by over 0.1 eV. This record's values include no such further random structures.", "To scale any error here, 0.1 eV is 5.1% of this crystal's gap in HSE06. The tests and other runs of ours that the methods' notes cite mostly used earlier builds of the programs."], "on r²SCAN": ["Aligned by the mean electrostatic potential, HSE06's valence-band top lies 0.38 eV below r²SCAN's, and its conduction-band bottom 0.14 eV above r²SCAN's, whose gap is 1.44 eV with the supercell's settings. Unless it is said below, a deep level stays put while those edges move, so its depth changes by that edge's shift.", "With r²SCAN, VASP also relaxed the states that are stable or nearly so in a larger supercell, of 128 atoms whose images lie 12.8 Å apart, and corrected them likewise. That changed their energies by −0.09 eV at +2, −0.05 eV at +1 and −0.12 eV at 0. In that cell they and the perfect crystal were last relaxed with four k-points in place of one, which by itself changed their energies by up to 0.01 eV, except that a state with a trapped or a widely spread carrier kept one, and takes that change from a state without it. The results include those changes, while the structures and the relaxation that follows a capture are the first cell's. Any other charge takes the change of the nearest one that was repeated. Counting from the valence-band top, the first cell alone gave (+2/+1) at 1.60 eV; (+1/0) not settled.", "The level (+1/0) isn't given: a further electron may well be held like the one before it, but this method can't show how deeply. It isn't known whether the defect can turn negative. At a charge of +1 the electron has a wide orbital made of the band's own states, so that electron's energy is counted from the conduction-band bottom, and moves with it from r²SCAN to HSE06.", "At a charge of +2, it has 4 B at 2.08 Å and 6 P at 2.39 Å. At a charge of +1, with one unpaired electron, it has 4 B at 2.08 Å and 6 P at 2.38 Å.", "From its element at 0 K, whatever else that would form, it costs 0.91 eV less.", "The following capture's numbers are only for information, and aren't settled, since a carrier has a wide orbital, which so small a cell confines. At a charge of +1 the defect can capture a hole from the valence-band top, which frees 1.65 eV. The atoms then move, by 0.2 amu^½ Å in mass-weighted distance, and give 0.03 eV to phonons, so the emission peaks at 1.62 eV. They relax too little within the cell for the phonons' energy to be told from noise, but by a classical estimate the band is 0.09 eV wide at half its height at 300 K. As it came, that energy is 90 meV, for a Huang–Rhys factor of 0.3, which is only for information. The two states' parabolas cross 23.6 eV up, which is the classical barrier to capture without light. Any error in HSE06's gap passes into these energies.", "These further numbers aren't settled. By r²SCAN's own states, at +2, +1 and 0, (+1/0) lies 0.06 eV inside the conduction band. A carrier in a wide orbital is counted from its band edge there, and moves with it from r²SCAN to HSE06. The energy of so spread an electron depends on the cell. At its one k-point, the perfect crystal's lowest empty level lies 0.58 eV above the conduction-band bottom.", "These numbers aren't settled, and are only for information. With the Fermi level at the valence-band top, the formation energy came out at 7.67 eV or less at a charge of 0. A bound isn't a run's energy, but that of the next charge with a weakly bound carrier added.", "The chemical potentials rest on energies at 0 K in r²SCAN, by our DFT code, of the elements, the host and any competing phases, each relaxed within its symmetry and searched for lower magnetic states in small cells. Those phases were picked from lists of known and predicted crystals by earlier calculations and learned potentials' estimates, so one may have been missed. Unmeasured cells that seem to be only the host with a little of the guest weren't counted.", "Only the nearest neighbours are listed, so longer bonds may be left out."], "on HSE06": ["Our DFT code then relaxed the perfect cell and three of the defect's structures in HSE06, on the same lattice. The perfect cell's atoms hardly moved. The valence-band top is the perfect cell's highest level, moved by HSE06's step from its k-point to the true top, and the gap of 2.0 eV is HSE06's by our DFT code.", "At each structure's end our DFT code searched for a lower electronic state, with the net spin free. The atoms were held in that search, so it can miss a state that is lower only once they have moved. For the states that count it found none more than 0.03 eV lower.", "With r²SCAN, VASP also relaxed the states that are stable or nearly so in a larger supercell, of 128 atoms whose images lie 12.8 Å apart, and corrected them likewise. That changed their energies by −0.09 eV at +2, −0.05 eV at +1 and −0.12 eV at 0. In that cell they and the perfect crystal were last relaxed with four k-points in place of one, which by itself changed their energies by up to 0.01 eV, except that a state with a trapped or a widely spread carrier kept one, and takes that change from a state without it. HSE06 wasn't run in that cell, and its energies at those charges are given the same changes. Any other charge takes the change of the nearest one that was repeated.", "Its levels in HSE06 aren't settled, since at a charge of +1 and 0 a carrier has a wide orbital, which in so small a cell gains up to 0.2 eV too much by exchange with itself.", "Counting from the valence-band top, the study from r²SCAN's energies, in the same gap, has (+2/+1) at 1.65 eV; (+1/0) not settled.", "These further numbers aren't settled. By HSE06's own states, at +2, +1 and 0, (+2/+1) lies 0.42 eV below the conduction-band bottom, and (+1/0) lies 0.08 eV below the conduction-band bottom. The energy of so spread an electron depends on the cell. At its one k-point, the perfect crystal's lowest empty level lies 0.60 eV above the conduction-band bottom, and the electron gains up to 0.21 eV by exchange with itself."], "on DD-RSH-CAM": ["Our DFT code then relaxed the perfect cell and three of the defect's structures in DD-RSH-CAM, on the same lattice. The perfect cell's atoms hardly moved. The valence-band top is the perfect cell's highest level, moved by DD-RSH-CAM's step from its k-point to the true top, and the gap of 2.0 eV is DD-RSH-CAM's by our DFT code. DD-RSH-CAM's share of exact exchange falls from 100% at short range to 11% at long range, which is the inverse of the crystal's electronic permittivity, and is half way between at 0.3 Å.", "At each structure's end our DFT code searched for a lower electronic state, with the net spin free. The atoms were held in that search, so it can miss a state that is lower only once they have moved. For the states that count it found none more than 0.03 eV lower.", "With r²SCAN, VASP also relaxed the states that are stable or nearly so in a larger supercell, of 128 atoms whose images lie 12.8 Å apart, and corrected them likewise. That changed their energies by −0.09 eV at +2, −0.05 eV at +1 and −0.12 eV at 0. In that cell they and the perfect crystal were last relaxed with four k-points in place of one, which by itself changed their energies by up to 0.01 eV, except that a state with a trapped or a widely spread carrier kept one, and takes that change from a state without it. DD-RSH-CAM wasn't run in that cell, and its energies at those charges are given the same changes. Any other charge takes the change of the nearest one that was repeated.", "Its levels in DD-RSH-CAM aren't settled, since at a charge of +1 and 0 a carrier has a wide orbital, which in so small a cell gains up to 0.2 eV too much by exchange with itself.", "Counting from the valence-band top, the study from r²SCAN's energies, in HSE06's gap of 2.0 eV, has (+2/+1) at 1.65 eV; (+1/0) not settled. That puts (+2/+1) 0.31 eV below HSE06's conduction-band bottom.", "These further numbers aren't settled. By DD-RSH-CAM's own states, at +2, +1 and 0, (+2/+1) lies 0.50 eV below the conduction-band bottom, and (+1/0) lies 0.16 eV below the conduction-band bottom. The energy of so spread an electron depends on the cell. At its one k-point, the perfect crystal's lowest empty level lies 0.59 eV above the conduction-band bottom, and the electron gains up to 0.25 eV by exchange with itself."]}, "run_times": ["HSE06 single point, with a search for lower states, in our DFT code (54 atoms): 9 s on one H200.", "HSE06 relaxation, with a search for lower states, in our DFT code, 4 runs (54 to 55 atoms): 9 to 13 s each on one H200.", "HSE06 band edges of the host in our DFT code (2 atoms): 4 s on 16 vCPUs (AMD EPYC).", "DD-RSH-CAM single point, with a search for lower states, in our DFT code (54 atoms): 12 s on one H200.", "DD-RSH-CAM relaxation, with a search for lower states, in our DFT code, 4 runs (54 to 55 atoms): 9 to 22 s each on one H200.", "DD-RSH-CAM band edges of the host in our DFT code (2 atoms): 5 s on 16 vCPUs (AMD EPYC).", "r²SCAN single point, with a search for lower states, in our DFT code, 3 runs (54 to 55 atoms): 19 to 28 s each on 8 vCPUs (AMD EPYC).", "r²SCAN single point of a reference in our DFT code (2 atoms): 3 s on 8 vCPUs (AMD EPYC)."]}